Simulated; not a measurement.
{"formula": "Rb2Hg(CN)4", "space_group": "Fd-3m", "property": "refractive index and optical absorption", "method": {"name": "r²SCAN+rVV10 by independent particles, moved to HSE06's gap, without excitons, local fields, phonons or spin–orbit coupling", "program": "dft", "known_error": "In our tests on 54 crystals with direct gaps over 1.2 eV, it missed the refractive index measured below the gap by 3% on average, while Abbe numbers were about a quarter too high, and absorption near the edge was often only half the measured."}, "notes": ["The onsets share the error of HSE06's gap. In our tests on 19 crystals other than halides to which it gave over 6 eV, HSE06 missed the measured gap, mostly an edge of absorption, by 0.65 eV on average, and was usually too narrow.", "The remaining notes are on the crystal's structure and ground state.", "The gap in r²SCAN+rVV10 is typically 20 to 30% too narrow, by our tests."], "caution": "The crystal's structure or ground state is in some doubt; see the notes after the results.", "structure": {"origin_choice": 2, "cell": {"a": 13.108}, "sites": [["Rb", "16c", 0, 0, 0], ["Hg", "8b", 0.375, 0.375, 0.375], ["C", "32e", 0.2785, 0.2785, 0.2785], ["N", "32e", 0.2274, 0.2274, 0.2274]], "relaxed_in": "r²SCAN+rVV10", "starting_structure": "a calculated one from the Materials Cloud three-dimensional crystals database, as copied in the data set Massive Atomic Diversity"}, "values": {"refractive_index_at_long_wavelengths": 1.51, "electronic_permittivity": 2.28, "refractive_index_at_589_nm": 1.53, "abbe_number": 47, "onset_of_direct_absorption_at_1_per_μm_eV": 7.49, "onset_above_band_gap_eV": 0.05, "onset_of_direct_absorption_at_10_per_μm_eV": 7.49, "direct_absorption_at_589_nm_per_μm": 0, "efficiency_of_an_ideal_solar_cell_0.5_μm_thick_by_direct_absorption_percent": 0.0}, "ground_state": {"method": "r²SCAN+rVV10", "program": "dft", "energy_above_hull_meV_per_atom": 289, "magnetic_order": "none"}, "notes_on_the_results": {"notes": ["Every transition is moved up by 1.10 eV, which makes the least direct gap 7.49 eV, as in HSE06. The band gap in HSE06 is 7.44 eV, and without phonons nothing is absorbed between the two.", "The transition across r²SCAN+rVV10's least direct gap, at X, is allowed: its Kane energy 2|p|²/m is 1.65 eV, as a mean over polarisations. Several states lie at each end, and the Kane energy is summed over those at one end.", "Up to 14 eV, the mean ε₂, smoothed by 0.1 eV, has 6 peaks, of which the lowest in energy and the most prominent are 3.6 at 7.6 eV, 2.8 at 8.3 eV, 5.4 at 8.9 eV and 3.3 at 9.7 eV.", "The remaining notes are on the crystal's structure and ground state.", "Another structure of this formula, one from the Materials Project in space group R-3c, lies 5 meV per atom below the crystal."]}, "run_times": {"this_property": ["HSE06 single point with band energies (22 atoms, 2×2×2 k-mesh, bands at 1 k-point): 9 s on 16 vCPUs (AMD EPYC).", "r²SCAN+rVV10 single point with independent-particle optics (22 atoms, 3×3×3 k-mesh, 184 bands, k·p interpolation between the k-points): 54 s on 4 vCPUs (AMD EPYC).", "r²SCAN+rVV10 single point with independent-particle optics (22 atoms, 3×3×3 k-mesh, 1 k-point for the optics, 64 empty bands): 31 s on 4 vCPUs (AMD EPYC).", "Together these used 8.1 vCPU-minutes."]}}